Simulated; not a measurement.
{"formula": "Ba2CoN2", "space_group": "C2/m", "property": "magnetic ordering temperature, exchange couplings and magnons", "method": {"name": "r²SCAN linear response, with a classical Monte Carlo", "program": "The DFT code and UppASD 6.0.2", "known_error": "On insulators it came within a fifth of the measured ordering temperature for 10 of 16 in our first test, but within a quarter for only 3 of 11 in a second, where it gave 0.5 to 5 times the measured one."}, "notes": ["These values belong to the calculated collinear order, which may well not be the real one, and another order would have others.", "The spins are turned slightly, with all the electrons free to relax, and the energy is mapped on E = −Σ J e·e over pairs of unit vectors, so a positive J favours parallel spins.", "The response is on a k-mesh of 144 points, with 112 empty bands and a smearing of 0.05 eV.", "The model leaves out anisotropy, which can hold a collinear order against a small gain.", "The Curie–Weiss temperature is much rougher than an ordering temperature, and can have the wrong sign where couplings compete.", "A coupling's neighbours are the number of such pairs that an atom of its first site has, on average.", "With the same couplings, quantum spins S would have mean-field and Curie–Weiss temperatures (S + 1)/S times as large as these classical ones.", "An element's sites are numbered as they come in the structure.", "The remaining notes are on the crystal's structure and ground state.", "r²SCAN can choose the wrong magnetic order, or give one to a crystal that really has none."], "caution": "Some of these results are doubtful; see the notes after them.", "values": {"neel_temperature_K": 51, "mean_field_temperature_K": 730, "curie_weiss_temperature_K": -692, "model_keeps_the_order": false, "magnon_bandwidth_meV": null, "mean_spins_with_what_they_induce_μB": {"Co": 1.91}, "chief_couplings": [{"pair": "Co–Co", "distance_Å": 2.36, "neighbours": 1, "spins": "opposed", "J_meV": -179.8}, {"pair": "Co–Co", "distance_Å": 5.69, "neighbours": 2, "spins": "parallel", "J_meV": -0.9}, {"pair": "Co–Co", "distance_Å": 6.83, "neighbours": 4, "spins": "parallel", "J_meV": 1.5}, {"pair": "Co–Co", "distance_Å": 7.87, "neighbours": 1, "spins": "opposed", "J_meV": -3.1}]}, "structure": {"cell": {"a": 11.787, "b": 5.692, "c": 7.65, "beta": 127.31}, "sites": [["Ba", "4i", 0.0659, 0, 0.3018], ["Ba", "4i", 0.3142, 0, 0.908], ["Co", "4i", 0.3743, 0, 0.3737], ["N", "4i", 0.194, 0, 0.1138], ["N", "4i", 0.4779, 0, 0.6701]], "relaxed_in": "r²SCAN", "starting_structure": "a calculated one from the Alexandria database"}, "ground_state": {"method": "r²SCAN", "program": "dft", "energy_above_hull_meV_per_atom": 45, "magnetic_order": "antiferromagnetic"}, "notes_on_the_results": {"notes": ["In this calculation it is an insulator, with a gap of 0.22 eV. That is judged on a k-mesh, between whose points so narrow a gap may close. The moment on N1 (0.14 μB) counts as induced, and not as a spin.", "All of one atom's couplings add up to: Co +188 meV. In such a sum each counts as positive where it favours this order. The model fades them out between 7 and 14 Å, and each sum is of the faded ones, though the chief couplings are given whole. In the model, parallel spins lie 183 meV per spin above this order, with the structure held.", "Cooled in UppASD, the model ends in a spiral or canted state, 0.68 meV per spin below this order. That gain is 0.7% of the cooled state's energy. In that state the Co–Co pairs at 5.69 Å that are parallel in this order have a mean cosine of −0.81, and the Co–Co pairs at 6.83 Å that are parallel in this order have a mean cosine of +0.31.", "In a classical Monte Carlo (UppASD) the cooled state orders at 51 K, against 730 K in mean field. That state isn't the collinear order that was calculated, but is nearly level with it and has no net moment either, so its temperatures are taken for the crystal's.", "The remaining notes are on the crystal's structure and ground state.", "Another structure of this formula, one from the Materials Project in space group I4/mmm, lies 20 meV per atom below the crystal.", "Calculated moments can open a gap as narrow as this crystal's in one that is really a metal, as r²SCAN's do in TaSe₂, though a real gap may also be wider."]}, "run_times": {"this_property": ["r²SCAN single point (10 atoms, 75 k-points, spin-polarised, light settings): 16 s on 4 vCPUs (AMD EPYC).", "r²SCAN single point with exchange couplings (10 atoms, 144 k-points, spin-polarised): 3.8 min on 16 vCPUs (AMD EPYC).", "UppASD, classical Heisenberg Monte Carlo temperature scan with the model's ground state (2 spins and 112 couplings per cell, supercells of some thousands of spins): 41 s on 16 vCPUs (AMD EPYC).", "Together these used 73 vCPU-minutes."]}}